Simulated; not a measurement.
{"formula": "La2TaRh3As4", "space_group": "P-4m2", "property": "Bader charges", "method": {"name": "r²SCAN, with Bader's analysis of the density", "program": "our DFT code", "known_error": "In our tests on over 100 crystals, our DFT code's and VASP's mean charges of an element differed by 0.01 e in the median, and by about 0.3 e at most, in perchlorates, where our DFT code's match a calculation with all the electrons."}, "notes": ["Sites are numbered by element in the order of the structure's list, and are given only where an element's atoms differ by 0.05 e or more.", "A Bader charge is not an oxidation state: in a salt it's usually smaller, and in an alloy it also counts how the atoms share the space.", "Our own script averages the atoms' charges, and gives any maximum of the density on a bond between two like atoms of a non-metal or metalloid to those atoms.", "Electrons between the atoms, as in an electride, count as an atom's unless the density has a maximum there.", "The values leave out spin–orbit coupling.", "The remaining notes are on the crystal's structure and ground state.", "The magnetic orders were compared without spin–orbit coupling, which is strong on Ta, and can change which is lowest.", "r²SCAN can give a metal moments that are too large, or that the real one lacks, and can choose the wrong order."], "caution": "The crystal's structure or ground state is in some doubt; see the notes after the results.", "structure": {"cell": {"a": 4.341, "c": 10.224}, "sites": [["La", "2g", 0, 0.5, 0.269], ["Ta", "1a", 0, 0, 0], ["Rh", "1b", 0.5, 0.5, 0], ["Rh", "2g", 0, 0.5, 0.6137], ["As", "1c", 0.5, 0.5, 0.5], ["As", "1d", 0, 0, 0.5], ["As", "2g", 0, 0.5, 0.8605]], "relaxed_in": "r²SCAN", "starting_structure": "a calculated one from the Alexandria database"}, "values": {"mean_charges_e": {"La": 1.57, "Ta": 1.08, "Rh": -0.63, "As": -0.58}, "charges_of_unlike_sites_e": {"Rh1": -0.67, "Rh2": -0.6, "As1": -0.27, "As2": -0.25, "As3": -0.91}, "mean_basin_volumes_Å3": {"La": 21.1, "Ta": 17.1, "Rh": 19.1, "As": 19.0}}, "ground_state": {"method": "r²SCAN", "program": "our DFT code", "energy_above_hull_meV_per_atom": 128, "magnetic_order": "ferromagnetic", "kind_of_order_is_decided_in_this_method": false}, "notes_on_the_results": {"notes": ["The remaining notes are on the crystal's structure and ground state.", "The magnetic order is undecided, since the lowest states are too close to rank with confidence."]}, "run_times": {"this_property": ["Our DFT code, r²SCAN single point with Bader charges (10 atoms, 512 k-points, spin-polarised): 56 s on 16 vCPUs (Intel Xeon)."]}}